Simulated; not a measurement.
{"formula": "BeB2C2", "space_group": "Pmmn", "property": "surface energy and band edges", "of": {"face": "(0 1 1)", "termination": "2 C, with Be at 0.18 Å beneath it as cut"}, "method": {"name": "r²SCAN on a slab, with HSE06 for the band edges that are marked so", "program": "dft", "known_error": "In our tests on ten faces, ionisation energies were on average 0.4 eV off in HSE06 and 0.8 in r²SCAN, and up to 1.1 and 1.7 too low (MgO), and seven faces' affinities 0.3 and 0.4 eV off on average, and up to 0.9 and 1.2; the surface energy is untested."}, "notes": ["The band edges are the crystal's own, and leave out the face's states in the gap.", "The cut breaks 14.4 Be–C (1.96 to 1.98 Å) and 9.6 B–C (1.55 Å) bonds per nm², for the two new faces together.", "The slab is bare and stoichiometric. A learned potential (PET-OMat) chose its cut and starting positions, from which r²SCAN relaxed it, with its middle held. A reconstruction may have been missed."], "caution": "Some of these results are doubtful; see the notes after them.", "structure": {"origin_choice": 2, "cell": {"a": 5.414, "b": 6.134, "c": 4.684}, "sites": [["Be", "4e", 0.25, 0.0465, 0.182], ["B", "2a", 0.25, 0.25, 0.5204], ["B", "2b", 0.25, 0.75, 0.5021], ["B", "4f", 0.5017, 0.25, 0.007], ["C", "2a", 0.25, 0.25, 0.8547], ["C", "2b", 0.25, 0.75, 0.1671], ["C", "4f", 0.0071, 0.25, 0.3384]], "relaxed_in": "r²SCAN", "starting_structure": "a calculated one from the Materials Project", "slab": {"atoms": 100, "thickness_A": 18.6, "surface_cell": {"a": 5.41, "b": 7.72, "gamma": 90.0}}}, "values": {"surface_energy_J_per_m2": 2.27, "ionisation_energy_eV": 5.26, "electron_affinity_eV": 4.84, "ionisation_energy_hse06_eV": 5.88, "electron_affinity_hse06_eV": 4.79, "gap_at_face_eV": 0.12, "filled_surface_states_above_valence_top_eV": 0.29, "tensile_surface_stress_averaged_over_directions_N_per_m": 1.7, "outer_atoms_move_out_from_slab_middle_A": {"C": -0.35}}, "ground_state": {"method": "r²SCAN", "program": "dft", "energy_above_hull_meV_per_atom": 12, "magnetic_order": "none"}, "notes_on_the_results": {"notes": ["Relaxing forms new B–C bonds of 1.63 Å in place of severed ones.", "It moves B atoms by up to 1.3 Å, so the values are of a face that has rearranged, and may no longer end as it was cut.", "The surface stress isn't converged with thickness: a thinner slab gives 1.1 N/m.", "The remaining notes are on the crystal's structure and ground state.", "In r²SCAN, a gap as narrow as this crystal's is often half the real one, or less."]}, "run_times": {"this_property": ["The learned potential PET-OMat, first guess at the structure, which DFT may not use (20 atoms): 19 s on 4 vCPUs (Intel Xeon).", "The learned potential PET-OMat, screening and relaxations of candidate slabs, 5 runs: from 7 s (at most 128 atoms) to 8.1 min (at most 128 atoms, 12 faces) on 16 vCPUs, summing to 20 min.", "r²SCAN relaxation in a fixed cell (40 atoms, 25 k-points, cell with vacuum, 5 steps): 10 s on 16 vCPUs (AMD EPYC).", "r²SCAN single point (40 atoms, 36 k-points, cell with vacuum): 8 s on 16 vCPUs (AMD EPYC).", "r²SCAN single point (20 atoms, 6×6×6 k-mesh): 7 s on 4 vCPUs (AMD EPYC 9R45).", "r²SCAN relaxation in a fixed cell, 5 runs (cell with vacuum): from 12 s (60 atoms, 25 k-points, 3 steps) to 1.7 min (220 atoms, 9 k-points, 10 steps) on 16 vCPUs (AMD EPYC), summing to 3.4 min.", "r²SCAN single point, 8 runs: from 5 s (60 atoms, 9 k-points, cell with vacuum) to 57 s (220 atoms, 9 k-points, cell with vacuum) on 16 vCPUs (AMD EPYC), summing to 2.9 min.", "r²SCAN single point, 2 runs: 10 s (40 atoms, 12 k-points, cell with vacuum) and 14 s (20 atoms, 240 k-points) on 4 vCPUs (AMD EPYC).", "r²SCAN single point with band energies, 3 runs (cell with vacuum): from 22 s (60 atoms, 36 k-points, bands at 28 k-points) to 1.9 min (220 atoms, 9 k-points, bands at 14 k-points) on 16 vCPUs (AMD EPYC), summing to 3.2 min.", "r²SCAN single point with band energies (20 atoms, 108 k-points, bands at 1 k-point): 8 s on 4 vCPUs (AMD EPYC).", "HSE06 single point with band energies (20 atoms, 108 k-points, bands at 2 k-points): 14 s on 16 vCPUs (AMD EPYC).", "HSE06 single point, 3 runs (cell with vacuum): from 22 s (40 atoms, 12 k-points) to 2.9 min (140 atoms, 4 k-points) on 16 vCPUs (AMD EPYC), summing to 3.9 min.", "Together these used 9.1 vCPU-hours.", "These runs were for 3 cuts of its faces together."]}}